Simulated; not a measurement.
{"material": "amorphous C₈₆B₈H₆ at 3.199 g/cm³", "nominal_atomic_percent": {"B": 8.0, "C": 86.0, "H": 6.0}, "how_its_cells_were_made": "Learned potentials (NEPs) cooled 6 melts of about 102 atoms (starting temperature 4000 K) at 8.8 to 140 K/ps, at the stated density. Of several coolings of each, the amorphous one of lowest energy was annealed by the learned potential PET-MAD. The amorphous ones were 6 from NEP89. VASP, in r²SCAN+rVV10 without spin, then relaxed each glass's atoms at 0 K. Springs hindered gas molecules from forming while it was hot. The density is an input. So fast a quench leaves far more dangling bonds than a real film has, and the composition may really crystallise or unmix.", "cell": "Number 3 of 6. One cell's values scatter about the glass's.", "atoms_in_the_cell": {"B": 8, "C": 87, "H": 6}, "structure": {"method": "A learned potential's quench, last relaxed in r²SCAN+rVV10 by our DFT code.", "cubic_cell_side_angstrom": 8.389, "positions_angstrom": {"B": [[4.4, 3.92, 2.47], [5.26, 5.42, 0.8], [4.69, 0.33, 2.53], [1.74, 5.84, 4.33], [2.84, 2.94, 4.71], [7.7, 6.73, 2.99], [7.85, 2.5, 0.36], [1.39, 2.33, 7.87]], "C": [[2.26, 2.19, 6.39], [3.74, 2.03, 6.92], [0.73, 3.77, 5.02], [7.76, 7.08, 5.23], [2.84, 7.66, 8.17], [7.92, 4.52, 7.78], [0.06, 3.14, 7.54], [4.27, 3.56, 5.17], [2.93, 1.66, 3.71], [0.22, 5.67, 7.19], [4.11, 5.01, 4.74], [1.51, 5.88, 1.52], [7.45, 0.57, 1.77], [0.53, 4.74, 1.85], [5.88, 0.51, 1.58], [0.73, 7.95, 7.01], [4.58, 4.04, 1.0], [6.89, 4.26, 3.33], [4.39, 3.37, 6.67], [2.45, 4.75, 6.47], [1.74, 8.27, 0.6], [4.09, 0.02, 8.2], [7.84, 2.39, 6.38], [3.22, 7.69, 4.51], [1.69, 5.68, 7.34], [5.66, 1.6, 5.44], [4.38, 5.81, 7.5], [1.36, 3.45, 1.88], [0.47, 5.09, 4.49], [5.65, 3.1, 0.4], [8.09, 1.73, 4.08], [5.52, 1.59, 0.44], [1.97, 7.2, 3.79], [4.83, 8.13, 6.87], [3.25, 0.67, 4.92], [4.47, 6.74, 6.38], [1.83, 3.56, 5.85], [6.58, 5.0, 5.7], [8.12, 5.13, 3.16], [5.76, 3.32, 7.29], [2.37, 5.44, 0.38], [6.21, 8.14, 7.36], [4.09, 1.8, 2.65], [4.42, 7.47, 3.55], [4.48, 6.57, 1.35], [6.86, 7.25, 4.1], [2.11, 7.17, 6.94], [3.64, 4.44, 7.29], [3.47, 6.39, 0.24], [4.38, 0.97, 5.96], [7.94, 2.92, 5.0], [4.78, 7.98, 1.1], [6.94, 3.38, 1.15], [3.22, 1.86, 1.19], [7.5, 1.72, 2.88], [6.76, 7.01, 7.81], [0.77, 7.19, 1.03], [8.28, 6.96, 7.94], [6.57, 1.07, 7.82], [2.42, 6.18, 2.73], [4.07, 1.46, 8.36], [7.89, 1.04, 0.36], [5.58, 6.91, 4.28], [0.12, 8.08, 5.67], [5.28, 5.93, 5.31], [1.97, 0.9, 2.83], [7.95, 5.74, 5.71], [6.67, 2.95, 2.55], [5.19, 2.78, 3.08], [6.51, 4.59, 7.14], [6.45, 2.08, 6.69], [8.37, 7.79, 2.19], [6.69, 3.8, 4.72], [3.81, 5.07, 3.27], [7.73, 4.66, 0.9], [0.87, 0.72, 8.06], [3.16, 4.14, 0.3], [2.86, 5.55, 5.32], [1.07, 8.29, 3.36], [0.62, 0.67, 4.63], [3.91, 6.38, 2.66], [2.29, 2.98, 0.7], [1.95, 1.2, 5.37], [5.91, 5.73, 7.88], [5.44, 2.86, 4.59], [3.14, 6.89, 5.79], [2.31, 0.79, 1.58]], "H": [[0.72, 2.63, 2.14], [8.33, 1.45, 6.38], [6.22, 0.84, 4.91], [2.01, 3.55, 2.74], [6.05, 4.89, 3.03], [7.2, 5.59, 1.14]]}}, "density": {"method": "It's an input.", "g_per_cm3": 3.2}, "pressure": {"method": "The static pressure at that density, in r²SCAN+rVV10 by our DFT code.", "known_error": "It was within 1.5 GPa of VASP's in 19 films. It depends on the quench, and isn't a prediction of a deposited film's stress.", "caution": "Some of these results are doubtful; see the notes after them.", "gpa": 23.4, "notes_on_the_results": {"caution": ["At this density the quenched network is strongly compressed, so the values below aren't those of a film that is free of stress."]}}, "thermal_conductivity": {"method": "Calculated by the harmonic theory of Allen and Feldman, in r²SCAN+rVV10 without spin, by our plane-wave PAW DFT code. That relaxed the cell's atoms again at its volume, to 0.003 eV/Å, and found its force constants by perturbation theory, at 500 eV and the k-point (¼, ¼, ¼). They were interpolated to 4×4×4 wavevectors, with the long-ranged forces of the Born charges. A mode's diffusivity sums its couplings to the others by the heat flux, and we gave that sum's delta function a Gaussian's standard deviation of 3.2 meV, which is four spacings of the lower half of the modes. The modes have Bose–Einstein statistics, and the structure is frozen at every temperature. Anharmonicity, the long free paths of sound waves, any electrons' heat and a film's interfaces are left out.", "known_error": "It failed its check, and can read far too low. For 17 films of silicon nitride, silicon and carbon at room temperature, it gave a median 0.7 of the measured value, and 0.4 to 1.0 for eight in ten. It told them apart no better than one constant does. Hydrogenated silicon came out at a third of the measured value, and a bulk diamond-like carbon at under a tenth. Three carbon films read 0.8 to 1.5 at room temperature, and 0.4 to 0.9 at 100 K.", "cautions": ["Some of these results are doubtful; see the notes after them."], "at_300_k_w_per_m_k": 2.19, "along_x_y_and_z_at_300_k_w_per_m_k": [2.05, 2.36, 2.17], "by_temperature_w_per_m_k": {"100 K": 0.411, "150 K": 0.849, "200 K": 1.33, "250 K": 1.79, "300 K": 2.19, "400 K": 2.82, "500 K": 3.25, "600 K": 3.54}, "notes_on_the_results": {"cautions": ["In this cell, halving or doubling the Gaussian changes the value at 300 K by 14%.", "In this cell, halving or doubling the Gaussian changes the value at 100 K by 45%."]}}, "dielectric_response": {"method": "Perturbation theory in r²SCAN+rVV10 by our DFT code, on a shifted 2×2×2 mesh, with the ions' part from the harmonic modes at Γ. One soft mode can dominate that part in a cell.", "known_error": "These weren't checked against measurements, and defect levels in a quenched cell's gap can inflate them. In 16 cells the electronic constant was a median 7% above that of a method in VASP, and the static one 11%.", "electronic_dielectric_constant": 7.74, "static_dielectric_constant": 9.01, "mean_born_charges_e": {"B": 1.3, "C": -0.12, "H": -0.01}}, "run_times": ["r²SCAN+rVV10 relaxation, perturbation theory with a field and Allen–Feldman sums in our DFT code (101 atoms): 312 s on 16 vCPUs (AMD EPYC)."]}